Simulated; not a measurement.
{"formula": "NbB", "space_group": "Cmcm", "property": "Seebeck coefficient against doping and temperature", "of": {"carriers": "holes"}, "method": {"name": "Boltzmann equation at a constant relaxation time, on r²SCAN's bands with spin–orbit coupling", "program": "The DFT code and BoltzTraP2 26.3.1", "known_error": "In our tests on six undoped semimetals at 300 K, it had the wrong sign in four, and missed the measured coefficients by 9 to 177 μV/K. In later tests with the DFT code on ScAs and WSi₂, whose bands overlap by over 1 eV, it had the right signs, and missed their small coefficients by up to 7 μV/K. Our only test on a doped crystal whose bands overlap by over 0.1 eV in r²SCAN was Cu₃SbSe₄, which is really a semiconductor, and there it missed measured coefficients by up to 340 μV/K."}, "notes": ["Each mass is that of one parabolic band with as many holes and the same conductivity or Seebeck coefficient. Those are of the holes alone, and count the undoped crystal's own among them.", "The values without an axis are for grains of all orientations side by side.", "While one sign of carrier conducts, the coefficient depends on how the relaxation time changes with energy, and not on its length. The second set of values has scattering in proportion to the density of states, which in doped crystals missed measurements by more, nearly always falling short, and sometimes had the wrong sign. Among undoped semimetals it had the measured sign in CoSi, NbP, NbAs, TaAs and ScAs, but on r²SCAN's bands not in Fe₂VAl.", "Doping only moves the Fermi level in the static crystal's bands, which is crude at 10²¹ per cm³. Phonon drag and polarons are left out, and whether the crystal can be so doped or so heated isn't calculated."], "caution": "Some of these results are doubtful; see the notes after them.", "structure": {"cell": {"a": 3.299, "b": 8.744, "c": 3.166}, "sites": [["Nb", "4c", 0, 0.1453, 0.25], ["B", "4c", 0, 0.4417, 0.25]], "relaxed_in": "r²SCAN", "starting_structure": "a measured one from the Crystallography Open Database"}, "values": {"seebeck_coefficient_microvolt_per_K": null}, "ground_state": {"method": "r²SCAN", "program": "dft", "energy_above_hull_meV_per_atom": 0, "magnetic_order": "none"}, "notes_on_the_results": {"notes": ["The interpolation misses further points by about 16 meV, which is more than our check allows. So the figures are only a guide, and aren't counted as this crystal's values.", "The undoped crystal's own electrons and holes change the coefficient by 10 μV/K or more up to 10²¹ per cm³ at 300 K, up to 10²¹ at 600 K and up to 10²¹ at 900 K, and the second set's often at heavier doping and lower temperature too. Those values, of which some even have their sign reversed, hang on the overlap, and on giving electrons and holes the same relaxation time. r²SCAN can close a real gap. HSE06 gives these bands no gap.", "The bands have an overlap of 2.00 eV, against an overlap of 1.90 eV without spin–orbit coupling. A narrow gap or an overlap can change much with the method, and these results with it.", "Within 0.3 eV of their top, the valence bands have maxima at a point near k = (0.11, 0.99, 0) (2 valleys) and at a point near k = (0, 0.65, 0) (2 valleys, 0.13 eV lower). Here k is in the reciprocal axes of the conventional cell. Valleys with a barrier of under 15 meV between them count as one.", "BoltzTraP2 interpolated the bands from 663 k-points that symmetry leaves distinct, and misses further points in and around the overlap by about 16 meV.", "If the real crystal has a gap, even HSE06 may leave it too narrow or closed, since the structure was relaxed without one, which can move the bonds that set it.", "The undoped values hang on the overlap, and the coefficient above all on the assumption that electrons and holes have the same relaxation time.", "No doping that was calculated gives the coefficient the carriers' own sign, so they have no power factor."]}, "run_times": {"this_property": ["r²SCAN+SOC single point with band energies, 3 runs (4 atoms, 1,200 k-points): from 10 s (bands at 156 k-points) to 11 s (bands at 255 k-points) on 16 vCPUs (AMD EPYC), summing to 32 s.", "BoltzTraP2, band interpolation and Boltzmann transport (4 atoms, 7 bands, 663 irreducible k-points): 14 s on 4 vCPUs (Intel Xeon).", "BoltzTraP2, band interpolation and search for valleys (4 atoms, 7 bands, 663 irreducible k-points): 9 s on 4 vCPUs (Intel Xeon).", "Together these used 10 vCPU-minutes."]}}